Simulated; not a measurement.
{"formula": "ZrCoZn2", "space_group": "Cmcm", "property": "altermagnetism and spin splitting", "method": {"name": "r²SCAN", "program": "dft", "known_error": "Its classing of a given order agreed with a second analysis for all 137 antiferromagnets in our tests, so it is as sure as the calculated order and structure."}, "notes": ["The remaining notes are on the crystal's structure and ground state.", "r²SCAN puts the magnetic metals Cr, Fe and Co too low in energy beside many of their compounds, so one that has been made can seem unstable, most of all where that element is among its competing phases.", "r²SCAN can give a metal moments that are too large, or that the real one lacks, and can choose the wrong order."], "values": {"is_altermagnet": false, "largest_spin_moment_within_a_sphere_μB": 1.03}, "structure": {"cell": {"a": 3.985, "b": 8.839, "c": 6.865}, "sites": [["Zr", "4c", 0, 0.0713, 0.25], ["Co", "4c", 0, 0.7769, 0.25], ["Zn", "8f", 0, 0.3616, 0.057]], "relaxed_in": "r²SCAN", "starting_structure": "a calculated one from the Alexandria database"}, "ground_state": {"method": "r²SCAN", "program": "dft", "energy_above_hull_meV_per_atom": 107, "magnetic_order": "antiferromagnetic"}, "notes_on_the_results": {"notes": ["In the calculated order, spins are opposed in 2/3 of the Co–Co pairs at 3.99 Å and in all at 4.85 Å. The real crystal's pattern can be another.", "It isn't an altermagnet, since a translation takes one spin's atoms to the other's, which makes the two spins' bands the same at every k-point. None of the orders that were searched is one."]}}